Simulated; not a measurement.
{"formula": "Ru2BrCl5", "space_group": "Pmmn", "property": "electric field gradients and quadrupole couplings", "method": {"name": "r²SCAN+rVV10", "program": "dft", "known_error": "In our tests on 74 crystals, none a known magnet or with a U, 83 quadrupole couplings lay typically 10% from the measured ones, but small ones can be far off, and in four salts with nearly degenerate d orbitals Fe's Mössbauer splittings were mostly 1.6 to 3 times too large."}, "notes": ["The gradients are for atoms at rest. Vzz is the tensor's principal value of largest size. A coupling is the size of eQVzz/h, for the isotope's tabulated quadrupole moment Q (Stone, IAEA, INDC(NDS)-0833, 2021). A site's number counts its element's sites in the structure's order.", "The gradients are those of the magnetic state, whose order, uneven filling of the orbitals or slight distortion can give a site a gradient or an asymmetry that the structure's symmetry forbids. Where it makes a site's atoms differ, the largest is given. An NQR line leaves out the hyperfine field of that order, which would split it.", "The remaining notes are on the crystal's structure and ground state.", "Without a U, r²SCAN+rVV10 can turn an insulating oxide or halide with moments into a metal.", "r²SCAN+rVV10 can give a metal moments that are too large, or that the real one lacks, and can choose the wrong order."], "caution": "Some of these results are doubtful; see the notes after them.", "values": {"sites": {"Ru": {"Vzz_1e21_V_per_m2": 10.2, "asymmetry": 0.05, "isotope": "101Ru", "quadrupole_coupling_size_MHz": 113, "highest_NQR_line_MHz": 33.9}, "Br": {"Vzz_1e21_V_per_m2": -38.6, "asymmetry": 0.32, "isotope": "79Br", "quadrupole_coupling_size_MHz": 288, "highest_NQR_line_MHz": 147}, "Cl1": {"Vzz_1e21_V_per_m2": -18.1, "asymmetry": 0.2, "Vzz_axis": "along b", "isotope": "35Cl", "quadrupole_coupling_size_MHz": 35.7, "highest_NQR_line_MHz": 17.9}, "Cl2": {"Vzz_1e21_V_per_m2": -18.2, "asymmetry": 0.17, "Vzz_axis": "at 90° to its shortest bond (to Ru)", "isotope": "35Cl", "quadrupole_coupling_size_MHz": 35.9, "highest_NQR_line_MHz": 18.0}, "Cl3": {"Vzz_1e21_V_per_m2": -18.4, "asymmetry": 0.17, "Vzz_axis": "at 90° to its shortest bond (to Ru)", "isotope": "35Cl", "quadrupole_coupling_size_MHz": 36.3, "highest_NQR_line_MHz": 18.3}}}, "structure": {"origin_choice": 2, "cell": {"a": 5.642, "b": 10.529, "c": 6.182}, "sites": [["Ru", "4f", 0.5, 0.25, 0.2486], ["Br", "2a", 0.25, 0.25, 0.9193], ["Cl", "2b", 0.25, 0.75, 0.4436], ["Cl", "4e", 0.25, 0.094, 0.3991], ["Cl", "4e", 0.25, 0.5942, 0.9012]], "relaxed_in": "r²SCAN+rVV10", "starting_structure": "a calculated one, made by putting other elements into a structure from the Materials Project or the Crystallography Open Database and relaxing it with the learned potential PET-OMat"}, "ground_state": {"method": "r²SCAN+rVV10", "program": "dft", "energy_above_hull_meV_per_atom": 9, "magnetic_order": "ferromagnetic", "kind_of_order_is_decided_in_this_method": false}, "notes_on_the_results": {"notes": ["By Löwdin's projections, Cl1's p orbital along the axis of Vzz holds 1.95 electrons, and the two across it 1.66 each on average; Cl2's p orbital along the axis of Vzz holds 1.95 electrons, and the two across it 1.66 each on average; Cl3's p orbital along the axis of Vzz holds 1.95 electrons, and the two across it 1.66 each on average. These counts move charge from anions to cations, so they compare only between sites with like neighbours, and to about 0.03 electron. In our tests such counts followed large changes of a gradient, but not always those of about 10%.", "At Ru and Br, a coarser mesh of k-points may change the gradient by up to a quarter, or by 0.04 × 10²¹ V/m² where it is small.", "The remaining notes are on the crystal's structure and ground state.", "The magnetic order is undecided, since the lowest states are too close to rank with confidence."]}, "run_times": {"this_property": ["r²SCAN+rVV10 single point with electric field gradients, 2 runs (16 atoms, spin-polarised): 27 s (252 k-points) and 83 s (540 k-points) on 16 vCPUs (AMD EPYC).", "r²SCAN+rVV10 single point (16 atoms, 280 k-points, spin-polarised): 73 s on 16 vCPUs (Intel Xeon).", "Together these used 49 vCPU-minutes."]}}